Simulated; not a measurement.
{"formula": "CsNaS", "space_group": "P4/nmm", "property": "Seebeck coefficient against doping and temperature", "of": {"carriers": "electrons"}, "method": {"name": "Boltzmann equation at a constant relaxation time, on HSE06's bands with spin–orbit coupling, as our own script fitted them to its levels and r²SCAN's", "program": "The DFT code and BoltzTraP2 26.3.1", "known_error": "In our only tests with gaps over 1 eV in r²SCAN, on three oxides and TiCoSb, whose gaps reach 2.2 eV, it fell short of all 14 measured coefficients, typically by a third."}, "notes": ["BoltzTraP2 interpolated the bands from 79 k-points that symmetry leaves distinct, and misses further points near the edges by about 4 meV.", "Each mass is that of one parabolic band with as many electrons and the same conductivity or Seebeck coefficient.", "The values without an axis are for grains of all orientations side by side.", "While one sign of carrier conducts, the coefficient depends on how the relaxation time changes with energy, and not on its length. The second set of values has scattering in proportion to the density of states, which in doped crystals missed measurements by more, nearly always falling short, and sometimes had the wrong sign.", "The highest power factor is sought among the dopings of 10¹⁷ to 10²¹ per cm³ that give the coefficient the carriers' own sign, and leave the Fermi level within 0.5 eV of the gap.", "Doping only moves the Fermi level in the static crystal's bands, which is crude at 10²¹ per cm³. Phonon drag and polarons are left out, and whether the crystal can be so doped or so heated isn't calculated.", "The remaining notes are on the crystal's structure and ground state.", "The gap in r²SCAN+rVV10 is typically 20 to 30% too narrow, by our tests."], "caution": "The crystal's structure or ground state is in some doubt; see the notes after the results.", "structure": {"origin_choice": 2, "cell": {"a": 4.763, "c": 7.806}, "sites": [["Cs", "2c", 0.25, 0.25, 0.3523], ["Na", "2a", 0.75, 0.25, 0], ["S", "2c", 0.25, 0.25, 0.8078]], "relaxed_in": "r²SCAN+rVV10", "starting_structure": "a measured one from the Crystallography Open Database"}, "values": {"net_doping_per_cm3": [1e+18, 1e+19, 1e+20, 1e+21], "seebeck_coefficient_microvolt_per_K": {"300 K": [-410, -236, -108, -23], "600 K": [-548, -354, -179, -47], "900 K": [-611, -414, -226, -70]}, "seebeck_coefficient_with_scattering_by_density_of_states_microvolt_per_K": {"300 K": [-286, -118, -51, -16], "600 K": [-431, -242, -108, -33], "900 K": [-518, -324, -160, -49]}, "seebeck_coefficient_by_axis_microvolt_per_K": {"a": {"300 K": [-422, -244, -110, -23], "600 K": [-554, -359, -182, -47], "900 K": [-614, -417, -228, -69]}, "c": {"300 K": [-369, -206, -102, -21], "600 K": [-525, -333, -167, -46], "900 K": [-594, -398, -213, -73]}}, "conductivity_over_relaxation_time_1e18_per_ohm_m_s": {"300 K": [0.071, 0.67, 5.8, 44], "600 K": [0.059, 0.59, 5.5, 44], "900 K": [0.054, 0.54, 5.2, 43]}, "conductivity_over_relaxation_time_by_axis_1e18_per_ohm_m_s": {"a": {"300 K": [0.082, 0.8, 7.2, 57], "600 K": [0.073, 0.72, 6.8, 57], "900 K": [0.067, 0.67, 6.5, 56]}, "c": {"300 K": [0.05, 0.42, 3.0, 18], "600 K": [0.033, 0.32, 2.7, 18], "900 K": [0.027, 0.27, 2.5, 18]}}, "fermi_level_above_the_conduction_band_bottom_eV": {"300 K": [-0.04, 0.02, 0.12, 0.42], "600 K": [-0.17, -0.05, 0.1, 0.41], "900 K": [-0.33, -0.15, 0.05, 0.41]}, "conductivity_mass_in_electron_masses": {"300 K": [0.39, 0.42, 0.49, 0.64], "600 K": [0.48, 0.48, 0.52, 0.64], "900 K": [0.52, 0.52, 0.55, 0.65]}, "seebeck_mass_in_electron_masses": {"300 K": [0.52, 0.6, 0.86, 0.76], "600 K": [0.76, 0.78, 0.86, 0.79], "900 K": [0.83, 0.83, 0.86, 0.8]}, "highest_power_factor_over_relaxation_time_1e10_W_per_m_K2_s": {"300 K": 6.8, "600 K": 19, "900 K": 31}, "doping_at_that_power_factor_per_cm3": {"300 K": 1e+20, "600 K": 2e+20, "900 K": 3e+20}, "seebeck_coefficient_at_that_power_factor_microvolt_per_K": {"300 K": -103, "600 K": -139, "900 K": -152}, "gap_of_these_bands_eV": 3.56}, "ground_state": {"method": "r²SCAN+rVV10", "program": "dft", "energy_above_hull_meV_per_atom": 0, "magnetic_order": "none"}, "notes_on_the_results": {"notes": ["The bands are r²SCAN's, corrected by a fit to HSE06's own levels at 58 k-points. Near the edges the fit misses a point that is left out of it by about 8 meV, on average.", "The bands have a gap of 3.56 eV, against a gap of 3.01 eV in r²SCAN with spin–orbit coupling.", "Within 0.3 eV of their bottom, the conduction bands have minima at Γ (one valley) and at Γ (one valley, 0.06 eV higher).", "The remaining notes are on the crystal's structure and ground state.", "Learned potentials relaxed some other structures of this formula and put them higher, and DFT didn't calculate them, so one may still be lower."]}, "run_times": {"this_property": ["r²SCAN single point, 2 runs (6 atoms): 5 s (75 k-points) and 6 s (216 k-points) on 4 vCPUs (AMD EPYC).", "r²SCAN single point with band energies, 4 runs (6 atoms, 75 k-points): from 4 s (bands at 14 k-points) to 7 s (bands at 59 k-points) on 4 vCPUs (AMD EPYC), summing to 19 s.", "r²SCAN+SOC single point with band energies, 3 runs (6 atoms, 75 k-points): from 6 s (bands at 37 k-points) to 9 s (bands at 52 k-points) on 16 vCPUs (AMD EPYC), summing to 22 s.", "r²SCAN+SOC single point with band energies (6 atoms, 75 k-points, bands at 10 k-points): 10 s on 4 vCPUs (AMD EPYC).", "Gaussian-process model of a hybrid's correction to the bands, 3 runs: 1 s each on 4 vCPUs (Intel Xeon), summing to 3 s.", "HSE06+SOC single point with band energies, 2 runs (6 atoms, 32 k-points, light settings): 47 s (bands at 20 k-points) and 60 s (bands at 28 k-points) on 16 vCPUs (AMD EPYC).", "BoltzTraP2, band interpolation and Boltzmann transport (6 atoms, 8 bands, 79 irreducible k-points): 4 s on 4 vCPUs (Intel Xeon).", "BoltzTraP2, band interpolation and search for valleys (6 atoms, 8 bands, 79 irreducible k-points): 2 s on 4 vCPUs (Intel Xeon).", "Together these used 38 vCPU-minutes."]}}